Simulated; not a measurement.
{"formula": "NaPuSnCl6", "space_group": "P-31c", "property": "relaxed structure and formation energy", "method": {"name": "r²SCAN+rVV10", "program": "dft", "known_error": "On compounds of Pa to Cm in our tests, with or without rVV10, it missed over 50 measured formation enthalpies by 0.07 to 0.08 eV per atom and 147 volumes by 2.2% on average."}, "notes": ["A learned potential took the relaxation's first steps, and DFT finished it. No distortion of lower symmetry was looked for, except any that an order of spins or orbitals brings, so the crystal may be unstable against one.", "The values with spin–orbit coupling rest on a further run, with no atom moved and the spins started along c. All the others leave it out. With Pa to Cm we haven't tested the coupling's effect on the formation energy against measurement, and it can differ much between functionals and between programs.", "The hull is built from a list of measured and predicted phases of these elements, in the same method. Most of those were relaxed by a learned potential and then loosely by DFT, which in a few left the potential's cell as it was.", "In our tests the cohesive energies of Th to Cm missed by up to 1 eV per atom.", "The density takes Pu's mass number as 244.", "Through its 6 Cl, Na shares edges with 3 Pu, and corners with 6 Sn. Through its 6 Cl, Pu shares edges with 3 Na, and corners with 6 Sn. Through its 6 Cl, Sn shares corners with 6 Na and 6 Pu.", "Our list of phases has no other structure of this formula, so none was compared.", "A partly filled 5f shell has several states in r²SCAN, and a calculation can end in one that is up to 0.1 eV per atom above the lowest, with another gap and another ranking of the magnetic orders.", "The moments on plutonium are the spins alone, without the orbital moment, which opposes the spin and is usually as large or larger. The real moments on plutonium, and their order, may be quite different, or they may vanish. With five 5f electrons plutonium's real moment is about 1 μB at most, and with six it is zero, so a larger spin here doesn't mean a larger real moment.", "Plutonium has no stable isotope, so this crystal is radioactive.", "With spin–orbit coupling a gap in r²SCAN+rVV10 is usually too narrow, so it needn't be nearer the real one than the gap without.", "r²SCAN+rVV10 can choose the wrong magnetic order, or give one to a crystal that really has none."], "caution": "Some of these results are doubtful; see the notes after them.", "structure": {"cell": {"a": 6.975, "c": 12.109}, "sites": [["Na", "2c", "1/3", "2/3", 0.25], ["Pu", "2d", "2/3", "1/3", 0.25], ["Sn", "2b", 0, 0, 0], ["Cl", "12i", 0.0033, 0.345, 0.626]], "relaxed_in": "r²SCAN+rVV10", "before_relaxation": {"source": "a calculated one from the Alexandria database", "space_group": "P-31c", "cell": {"a": 7.095, "c": 12.332}, "sites": [["Na", "2c", "1/3", "2/3", 0.25], ["Pu", "2d", "2/3", "1/3", 0.25], ["Sn", "2b", 0, 0, 0], ["Cl", "12i", 0.0115, 0.3454, 0.6283]]}}, "values": {"formation_energy_eV_per_atom": -1.94, "energy_above_hull_meV_per_atom": 63, "cohesive_energy_eV_per_atom": 3.74, "band_gap_eV": 1.08, "gap_is_direct": true, "least_direct_gap_eV": 1.08, "density_g_per_cm3": 3.9, "volume_Å3_per_atom": 28.34, "magnetic_order": "ferromagnetic", "kind_of_order_is_decided_in_this_method": false, "net_moment_μB_per_formula_unit": 5.0, "formation_energy_with_spin_orbit_eV_per_atom": -1.925, "band_gap_with_spin_orbit_eV": 0.91, "dimensions_of_bonding": 3, "is_polar": false, "nearest_neighbours_Å": {"Pu–Cl": 2.72, "Na–Cl": 2.75, "Sn–Cl": 2.84}, "neighbours": {"Na": "6 Cl at 2.75 Å [NaCl₆ octahedron, angles 85 to 93°]", "Pu": "6 Cl at 2.72 Å [PuCl₆ octahedron, angles 86 to 93°]", "Sn": "6 Cl at 2.84 Å [SnCl₆ octahedron, angles 86 to 94°]", "Cl": "1 Pu at 2.72 Å, 1 Na at 2.75 Å and 1 Sn at 2.84 Å"}, "lowest_mixture_of_other_formulas": [{"formula": "PuCl3", "space_group": "P6_3/m", "share_of_atoms": 0.444, "formation_energy_eV_per_atom": -2.514, "structure_is_from": "the Materials Project"}, {"formula": "NaSn2Cl5", "space_group": "Pnnm", "share_of_atoms": 0.444, "formation_energy_eV_per_atom": -1.456, "structure_is_from": "the Materials Project"}, {"formula": "NaCl", "space_group": "Fm-3m", "share_of_atoms": 0.111, "formation_energy_eV_per_atom": -2.147, "structure_is_from": "the Materials Project"}], "energy_above_that_mixture_meV_per_atom": 63}, "notes_on_the_results": {"notes": ["The lowest orders that were compared lie within 1 meV per magnetic atom of each other, so in this method the crystal would order only below about 10 K, if at all, unless other pairs of spins couple more strongly.", "The formation energy is relative to bcc Na, distorted δ-Pu (not its usual form, antiferromagnetic in r²SCAN+rVV10, unlike the real metal), grey Sn and Cl₂ molecules.", "The magnetic order is undecided, since the lowest states are too close to rank with confidence.", "A distortion to a lower symmetry strains the crystal by up to 0.6% and shifts atoms by up to 0.01 Å, which is averaged out in the structure that is given. Before that averaging, Pu has 6 Cl (4 at 2.72 and 2 at 2.74 Å).", "The band gap is direct, at M. Both edges of the gap belong to the majority spin. r²SCAN puts the filled 5f levels of plutonium too high and the empty ones too low, so the real gap may be much wider than r²SCAN's, as it was by 1.5 to 2 eV in our tests of three dioxides."]}, "run_times": {"relaxation_and_ground_state": ["The learned potential PET-OMat, first guess at the structure, which DFT may not use (18 atoms): 8 s on 4 vCPUs (Intel Xeon).", "r²SCAN+rVV10 single point (18 atoms, 32 k-points, spin-polarised): 1.9 min on 4 vCPUs (Intel Xeon).", "r²SCAN+rVV10 single point, 24 runs (spin-polarised): from 16 s (18 atoms, 75 k-points, light settings) to 4.4 min (36 atoms, 45 k-points) on 16 vCPUs, summing to 37 min.", "r²SCAN+rVV10 relaxation, 3 runs (spin-polarised): from 1.9 min (18 atoms, 16 k-points, 8 steps) to 7.6 min (36 atoms, 8 k-points, 6 steps) on 16 vCPUs, summing to 11 min.", "r²SCAN+rVV10 single point with band energies, 3 runs (18 atoms, spin-polarised): from 71 s (18 k-points, bands at 13 k-points) to 2.6 min (75 k-points, bands at 38 k-points) on 16 vCPUs (Intel Xeon), summing to 6.0 min.", "r²SCAN+rVV10+SOC single point with band energies, 2 runs (18 atoms, 18 k-points): 7.2 min (bands at 13 k-points) and 37 min (with a search for the band edges over many further k-points) on 16 vCPUs (Intel Xeon).", "Together these used 26 vCPU-hours."]}}